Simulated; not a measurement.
{"material": "SrSnO₃/Ba₀.₅Ca₀.₅ZrO₃ on Ba₀.₅Ca₀.₅ZrO₃(001)", "family": "junctions of perovskite oxides", "design": {"substrate": "Ba0.5Ca0.5ZrO3", "face": "001", "first": "SrSnO3", "second": "Ba0.5Ca0.5ZrO3"}, "junction": "SrSnO₃/Ba₀.₅Ca₀.₅ZrO₃ on Ba₀.₅Ca₀.₅ZrO₃(001)", "structure": "perovskite", "substrate": "Ba₀.₅Ca₀.₅ZrO₃", "face": "(001)", "method": {"program": "dft", "version": "0.2.0 for most permittivities and relaxations of superlattices", "settings": "PAW at 520 eV. Each layer is relaxed in r²SCAN as a strained bulk crystal. Its band edges are those of a dielectric-dependent hybrid, which is PBE0 with its share of exact exchange set once to the inverse of the layer's electronic permittivity in r²SCAN. r²SCAN adds the shifts from a finer k-mesh and from spin–orbit coupling. The potentials at the atoms of an r²SCAN superlattice line up the two layers, whose middles are held while the interfaces relax, and the barriers are the mean of its two interfaces'."}, "check_against_measurements": {"summary": "The barrier for holes was compared with five measured junctions (Schafranek et al., 2011; Treske et al., 2015; Baniecki et al., 2017; Kim et al., 2019; Hoffmann et al., 2026), which are too few for a verdict. Two of the five are photoemission values that their authors think 0.3 and 0.4 eV too small, and two more junctions were left out since laboratories disagree. Its mean error was 0.58 eV in a value, more than the measured values' mean size of 0.34 eV, and 0.43 eV in a change between two junctions, which beats predicting no change (0.73 eV) only through one of the five. Two barriers calculated as 1.1 eV were measured as 0.16 and 0.30 eV, and one calculated as −0.54 eV as 0.15 eV. HSE06, which hadn't been chosen beforehand, did better on the same five, with 0.37 eV in a value and 0.16 eV in a change. The barrier for electrons did worse than predicting no change, with a mean error of 1.2 eV on six junctions, whose values were derived from valence offsets and gaps, or from tunnelling fits that their authors call underestimates (Kim et al., 2017 and 2019; Cho et al., 2021). Alloys and the gaps are unchecked.", "properties": {"barrier for holes": {"bar": "missed, with too few cases, an error in a change of 0.43 eV, against a bar of 0.35 and 0.73 for predicting no change, and an error in a value of 0.58 eV, against a bar of 0.17", "least_change_taken_as_resolved": "0.75 eV"}}, "failed": {"barrier for electrons": "an error in a change of 0.83 eV, against a bar of 0.13 and 0.27 for predicting no change"}}, "warnings": "An alloy is one small ordered cell, the interfaces are undoped, and the atoms don't vibrate. Whether a layer could be grown, or would relax its strain, separate or take another structure, is untested. Each bulk layer keeps a centre of inversion, so a ferroelectric is calculated unpolarised. The superlattice's free planes can polarise. In five junctions with a titanate, barring their moves in the plane changed the r²SCAN line-up by up to 0.05 eV. Relaxed in the DFT code's r²SCAN, eleven alloys' lattice constants lay from 0.1% below to 0.8% above the interpolated ones, so an alloy's strains can be out by that much. Two B cations in equal amounts are in rock-salt order, whose gap may be far from a random alloy's. The layers share an AO plane at one interface and a BO₂ plane at the other, and the barriers are the mean of the two. Those planes leave no charge even where the cations' valences differ, so any electron gas is left out.", "definitions": "The barrier for electrons is the second layer's conduction edge less the first's, and that for holes is the first's valence edge less the second's. Of the four methods, the last is the result, and the only one that the check against measurements speaks of. The substrate only sets the lattice in the plane. Strain is positive under tension, against a lattice that in an alloy is interpolated linearly between calculated ones.", "barriers_from_the_first_layer_into_the_second_eV": {"r²SCAN": {"electrons": 1.451, "holes": 0.131}, "HSE06": {"electrons": 1.641, "holes": 0.04}, "dielectric-dependent hybrid": {"electrons": 1.615, "holes": -0.083}, "that hybrid with spin–orbit coupling": {"electrons": 1.609, "holes": -0.084}}, "calculated_alignment": "between straddling and staggered, as one barrier is under 0.1 eV", "layers": [{"material": "SrSnO₃", "is_an_ordered_model_of_an_alloy": false, "strains_along_the_cell_vectors_in_the_plane_percent": [1.5, 1.5], "principal_strains_in_the_plane_percent": [1.5, 1.5], "strain_along_the_growth_percent": -1.15, "mean_bonds_A": {"Sn–O": 2.073}, "mean_B_O_B_angles_degrees": {"in the plane": 159.6, "across the plane": 156.0}, "electronic_permittivity_r2scan": 4.04, "share_of_exact_exchange": 0.248, "orbitals_of_the_edges_r2scan": {"valence": {"O 2p": 0.992, "Sr 4p": 0.005}, "conduction": {"O 2s": 0.227, "O 2p": 0.224, "Sn 5s": 0.45, "Sr 4s": 0.007, "Sr 5s": 0.091}}, "gap_eV": {"r²SCAN": 2.43, "HSE06": 3.324, "dielectric-dependent hybrid": 4.025, "that hybrid with spin–orbit coupling": 4.03}, "structure_before_relaxing_A": {"symbols": ["O", "O", "O", "O", "O", "O", "O", "O", "O", "O", "O", "O", "Sn", "Sn", "Sn", "Sn", "Sr", "Sr", "Sr", "Sr"], "cell": [[5.809, 0.0, 0.0], [0.0, 5.809, 0.0], [0.0, 0.0, 8.021889]], "positions": [[1.307025, 1.597475, -0.200536], [4.211525, 1.307025, 0.200536], [1.597475, 4.501975, -0.200536], [4.501975, 4.211525, 0.200536], [0.290466, 0.0, 2.005472], [2.614034, 2.9045, 2.005472], [1.307025, 1.597475, 4.21148], [4.211525, 1.307025, 3.810408], [1.597475, 4.501975, 4.21148], [4.501975, 4.211525, 3.810408], [-0.290466, 0.0, 6.016416], [3.194966, 2.9045, 6.016416], [0.0, 0.0, 0.0], [2.9045, 2.9045, 0.0], [0.0, 0.0, 4.010944], [2.9045, 2.9045, 4.010944], [2.9045, 0.0, 2.005472], [0.0, 2.9045, 2.005472], [2.9045, 0.0, 6.016416], [0.0, 2.9045, 6.016416]]}, "structure_after_relaxing_A": {"symbols": ["O", "O", "O", "O", "O", "O", "O", "O", "O", "O", "O", "O", "Sn", "Sn", "Sn", "Sn", "Sr", "Sr", "Sr", "Sr"], "cell": [[5.809, 0.0, 0.0], [0.0, 5.809, 0.0], [0.0, 0.0, 8.000821]], "positions": [[1.293422, 1.608818, 7.705022], [4.197922, 1.295682, 0.295799], [1.611078, 4.513318, 7.705022], [4.515578, 4.200182, 0.295799], [0.416533, 0.087886, 2.000205], [2.487967, 2.992386, 2.000205], [1.293422, 1.608818, 4.296209], [4.197922, 1.295682, 3.704612], [1.611078, 4.513318, 4.296209], [4.515578, 4.200182, 3.704612], [5.392467, -0.087886, 6.000616], [3.321033, 2.816614, 6.000616], [0.0, 0.0, 0.0], [2.9045, 2.9045, 0.0], [-0.0, 0.0, 4.000411], [2.9045, 2.9045, 4.000411], [2.936344, -0.149073, 2.000205], [-0.031844, 2.755427, 2.000205], [2.872656, 0.149073, 6.000616], [0.031844, 3.053573, 6.000616]]}}, {"material": "Ba₀.₅Ca₀.₅ZrO₃", "is_an_ordered_model_of_an_alloy": true, "strains_along_the_cell_vectors_in_the_plane_percent": [0.0, 0.0], "principal_strains_in_the_plane_percent": [0.0, 0.0], "strain_along_the_growth_percent": 0.82, "mean_bonds_A": {"Zr–O": 2.107}, "mean_B_O_B_angles_degrees": {"in the plane": 156.4, "across the plane": 155.7}, "electronic_permittivity_r2scan": 4.39, "share_of_exact_exchange": 0.228, "orbitals_of_the_edges_r2scan": {"valence": {"O 2p": 0.991}, "conduction": {"O 2p": 0.032, "Zr 4d": 0.967}}, "gap_eV": {"r²SCAN": 4.011, "HSE06": 5.005, "dielectric-dependent hybrid": 5.558, "that hybrid with spin–orbit coupling": 5.555}, "structure_before_relaxing_A": {"symbols": ["O", "O", "O", "O", "O", "O", "O", "O", "O", "O", "O", "O", "Zr", "Zr", "Zr", "Zr", "Ba", "Ca", "Ba", "Ca"], "cell": [[5.809, 0.0, 0.0], [0.0, 5.809, 0.0], [0.0, 0.0, 8.215]], "positions": [[1.307025, 1.597475, -0.205379], [4.211525, 1.307025, 0.205379], [1.597475, 4.501975, -0.205379], [4.501975, 4.211525, 0.205379], [0.290444, 0.0, 2.05375], [2.614056, 2.9045, 2.05375], [1.307025, 1.597475, 4.312879], [4.211525, 1.307025, 3.902121], [1.597475, 4.501975, 4.312879], [4.501975, 4.211525, 3.902121], [-0.290444, 0.0, 6.16125], [3.194944, 2.9045, 6.16125], [0.0, 0.0, 0.0], [2.9045, 2.9045, 0.0], [0.0, 0.0, 4.1075], [2.9045, 2.9045, 4.1075], [2.9045, 0.0, 2.05375], [0.0, 2.9045, 2.05375], [2.9045, 0.0, 6.16125], [0.0, 2.9045, 6.16125]]}, "structure_after_relaxing_A": {"symbols": ["O", "O", "O", "O", "O", "O", "O", "O", "O", "O", "O", "O", "Zr", "Zr", "Zr", "Zr", "Ba", "Ca", "Ba", "Ca"], "cell": [[5.809, 0.0, 0.0], [0.0, 5.809, 0.0], [0.0, 0.0, 8.282108]], "positions": [[1.191501, 1.713078, 7.866074], [4.140334, 1.235813, 0.001243], [1.668666, 4.573187, 8.280864], [4.617499, 4.095922, 0.416034], [0.196374, 0.399529, 2.070527], [2.503555, 2.709875, 2.070527], [1.191501, 1.713078, 4.557087], [4.140334, 1.235813, 4.139811], [1.668666, 4.573187, 4.142297], [4.617499, 4.095922, 3.72502], [5.612626, -0.399529, 6.211581], [3.305445, 3.099125, 6.211581], [-0.0, -0.0, 0.0], [2.9045, 2.9045, 0.0], [-0.0, -0.0, 4.141054], [2.9045, 2.9045, 4.141054], [2.968113, -0.064253, 2.070527], [0.088815, 2.814548, 2.070527], [2.840887, 0.064253, 6.211581], [-0.088815, 2.994452, 6.211581]]}}], "superlattice": {"thicknesses_A": {"Ba₀.₅Ca₀.₅ZrO₃": 22.8, "SrSnO₃": 26.0}, "atoms_held": [1, 3, 6, 8, 11, 14, 17, 20, 23, 26, 29, 31, 34, 36, 39, 42, 45, 48, 51, 53, 56, 59, 63, 66, 70, 73, 76, 79, 82, 85, 89, 92, 95, 98, 102, 105, 108, 111, 115, 118], "structure_before_relaxing_A": {"symbols": ["O", "O", "O", "O", "O", "O", "O", "O", "O", "O", "O", "O", "O", "O", "O", "O", "O", "O", "O", "O", "O", "O", "O", "O", "O", "O", "O", "O", "O", "O", "O", "O", "O", "Zr", "Zr", "Zr", "Zr", "Zr", "Zr", "Zr", "Zr", "Zr", "Zr", "Zr", "Ba", "Ba", "Ba", "Ca", "Ca", "Ca", "Ba", "Ba", "Ca", "Ca", "Ca", "O", "O", "O", "O", "O", "O", "O", "O", "O", "O", "O", "O", "O", "O", "O", "O", "O", "O", "O", "O", "O", "O", "O", "O", "O", "O", "O", "O", "O", "O", "O", "O", "O", "O", "O", "O", "O", "O", "O", "Sn", "Sn", "Sn", "Sn", "Sn", "Sn", "Sn", "Sn", "Sn", "Sn", "Sn", "Sn", "Sn", "Sr", "Sr", "Sr", "Sr", "Sr", "Sr", "Sr", "Sr", "Sr", "Sr", "Sr", "Sr", "Sr"], "cell": [[5.809, 0.0, 0.0], [0.0, 5.809, 0.0], [0.0, 0.0, 48.778465]], "positions": [[1.191501, 1.713078, 48.362431], [1.191501, 1.713078, 7.866074], [1.191501, 1.713078, 16.148182], [4.140334, 1.235813, 8.283351], [4.140334, 1.235813, 16.565459], [1.668666, 4.573187, 48.777221], [1.668666, 4.573187, 8.280864], [1.668666, 4.573187, 16.562972], [4.617499, 4.095922, 8.698142], [4.617499, 4.095922, 16.98025], [0.196374, 0.399529, 2.070527], [0.196374, 0.399529, 10.352635], [0.196374, 0.399529, 18.634743], [2.503555, 2.709875, 2.070527], [2.503555, 2.709875, 10.352635], [2.503555, 2.709875, 18.634743], [1.191501, 1.713078, 4.557087], [1.191501, 1.713078, 12.839195], [1.191501, 1.713078, 21.121303], [4.140334, 1.235813, 4.139811], [4.140334, 1.235813, 12.421919], [4.140334, 1.235813, 20.704027], [1.668666, 4.573187, 4.142297], [1.668666, 4.573187, 12.424405], [1.668666, 4.573187, 20.706513], [4.617499, 4.095922, 3.72502], [4.617499, 4.095922, 12.007128], [4.617499, 4.095922, 20.289236], [5.612626, 5.409471, 6.211581], [5.612626, 5.409471, 14.493689], [3.305445, 3.099125, 6.211581], [3.305445, 3.099125, 14.493689], [3.305445, 3.099125, 22.775797], [0.0, 0.0, 0.0], [0.0, 0.0, 8.282108], [0.0, 0.0, 16.564216], [2.9045, 2.9045, 8.282108], [2.9045, 2.9045, 16.564216], [0.0, 0.0, 4.141054], [0.0, 0.0, 12.423162], [0.0, 0.0, 20.70527], [2.9045, 2.9045, 4.141054], [2.9045, 2.9045, 12.423162], [2.9045, 2.9045, 20.70527], [2.968113, 5.744747, 2.070527], [2.968113, 5.744747, 10.352635], [2.968113, 5.744747, 18.634743], [0.088815, 2.814548, 2.070527], [0.088815, 2.814548, 10.352635], [0.088815, 2.814548, 18.634743], [2.840887, 0.064253, 6.211581], [2.840887, 0.064253, 14.493689], [5.720185, 2.994452, 6.211581], [5.720185, 2.994452, 14.493689], [5.720185, 2.994452, 22.775797], [1.293422, 1.608818, 24.480203], [1.293422, 1.608818, 32.481024], [1.293422, 1.608818, 40.481845], [4.197922, 1.295682, 25.071801], [4.197922, 1.295682, 33.072622], [4.197922, 1.295682, 41.073443], [4.197922, 1.295682, 0.295799], [1.611078, 4.513318, 24.480203], [1.611078, 4.513318, 32.481024], [1.611078, 4.513318, 40.481845], [4.515578, 4.200182, 25.071801], [4.515578, 4.200182, 33.072622], [4.515578, 4.200182, 41.073443], [4.515578, 4.200182, 0.295799], [0.416533, 0.087886, 26.776207], [0.416533, 0.087886, 34.777028], [0.416533, 0.087886, 42.777849], [2.487967, 2.992386, 26.776207], [2.487967, 2.992386, 34.777028], [2.487967, 2.992386, 42.777849], [1.293422, 1.608818, 29.072211], [1.293422, 1.608818, 37.073032], [1.293422, 1.608818, 45.073853], [4.197922, 1.295682, 28.480614], [4.197922, 1.295682, 36.481435], [4.197922, 1.295682, 44.482256], [1.611078, 4.513318, 29.072211], [1.611078, 4.513318, 37.073032], [1.611078, 4.513318, 45.073853], [4.515578, 4.200182, 28.480614], [4.515578, 4.200182, 36.481435], [4.515578, 4.200182, 44.482256], [5.392467, 5.721114, 22.775797], [5.392467, 5.721114, 30.776618], [5.392467, 5.721114, 38.777439], [5.392467, 5.721114, 46.77826], [3.321033, 2.816614, 30.776618], [3.321033, 2.816614, 38.777439], [3.321033, 2.816614, 46.77826], [0.0, 0.0, 24.776002], [0.0, 0.0, 32.776823], [0.0, 0.0, 40.777644], [2.9045, 2.9045, 24.776002], [2.9045, 2.9045, 32.776823], [2.9045, 2.9045, 40.777644], [2.9045, 2.9045, -0.0], [0.0, 0.0, 28.776413], [0.0, 0.0, 36.777234], [0.0, 0.0, 44.778055], [2.9045, 2.9045, 28.776413], [2.9045, 2.9045, 36.777234], [2.9045, 2.9045, 44.778055], [2.936344, 5.659927, 26.776207], [2.936344, 5.659927, 34.777028], [2.936344, 5.659927, 42.777849], [5.777156, 2.755427, 26.776207], [5.777156, 2.755427, 34.777028], [5.777156, 2.755427, 42.777849], [2.872656, 0.149073, 22.775797], [2.872656, 0.149073, 30.776618], [2.872656, 0.149073, 38.777439], [2.872656, 0.149073, 46.77826], [0.031844, 3.053573, 30.776618], [0.031844, 3.053573, 38.777439], [0.031844, 3.053573, 46.77826]]}, "structure_after_relaxing_A": {"symbols": ["O", "O", "O", "O", "O", "O", "O", "O", "O", "O", "O", "O", "O", "O", "O", "O", "O", "O", "O", "O", "O", "O", "O", "O", "O", "O", "O", "O", "O", "O", "O", "O", "O", "Zr", "Zr", "Zr", "Zr", "Zr", "Zr", "Zr", "Zr", "Zr", "Zr", "Zr", "Ba", "Ba", "Ba", "Ca", "Ca", "Ca", "Ba", "Ba", "Ca", "Ca", "Ca", "O", "O", "O", "O", "O", "O", "O", "O", "O", "O", "O", "O", "O", "O", "O", "O", "O", "O", "O", "O", "O", "O", "O", "O", "O", "O", "O", "O", "O", "O", "O", "O", "O", "O", "O", "O", "O", "O", "O", "Sn", "Sn", "Sn", "Sn", "Sn", "Sn", "Sn", "Sn", "Sn", "Sn", "Sn", "Sn", "Sn", "Sr", "Sr", "Sr", "Sr", "Sr", "Sr", "Sr", "Sr", "Sr", "Sr", "Sr", "Sr", "Sr"], "cell": [[5.809, 0.0, 0.0], [0.0, 5.809, 0.0], [0.0, 0.0, 48.778465]], "positions": [[1.362954, 1.576299, 48.480238], [1.191501, 1.713078, 7.866074], [1.182673, 1.716672, 16.164718], [4.140334, 1.235813, 8.283351], [4.137995, 1.237072, 16.615687], [1.65393, 4.502177, 48.581004], [1.668666, 4.573187, 8.280864], [1.671003, 4.577862, 16.537914], [4.617499, 4.095922, 8.698142], [4.614865, 4.09192, 16.978376], [0.24845, 0.307253, 2.093832], [0.196374, 0.399529, 10.352635], [0.236551, 0.35809, 18.647666], [2.45168, 2.805459, 2.063185], [2.503555, 2.709875, 10.352635], [2.47348, 2.784718, 18.656779], [1.174646, 1.715361, 4.541074], [1.191501, 1.713078, 12.839195], [1.220618, 1.708341, 21.124248], [4.137692, 1.236547, 4.064842], [4.140334, 1.235813, 12.421919], [4.111466, 1.193595, 20.639207], [1.678208, 4.584132, 4.202773], [1.668666, 4.573187, 12.424405], [1.710878, 4.598471, 20.94915], [4.615041, 4.078309, 3.740334], [4.617499, 4.095922, 12.007128], [4.67345, 4.063201, 20.298249], [5.590088, 5.41529, 6.217927], [5.612626, 5.409471, 14.493689], [3.308173, 3.073242, 6.204629], [3.305445, 3.099125, 14.493689], [3.422784, 2.918542, 22.767464], [0.021895, 0.003523, 0.026267], [0.0, 0.0, 8.282108], [-0.002904, -0.014544, 16.573971], [2.9045, 2.9045, 8.282108], [2.892795, 2.903345, 16.573634], [-0.010162, -0.028531, 4.145655], [0.0, 0.0, 12.423162], [0.014323, 0.029541, 20.735029], [2.881627, 2.903228, 4.137269], [2.9045, 2.9045, 12.423162], [2.946056, 2.913151, 20.731162], [2.939071, 5.725393, 2.040751], [2.968113, 5.744747, 10.352635], [2.957665, 5.721237, 18.665547], [0.008434, 2.731039, 2.09557], [0.088815, 2.814548, 10.352635], [0.065871, 2.777026, 18.615668], [2.844246, 0.073625, 6.209499], [2.840887, 0.064253, 14.493689], [5.7185, 2.996813, 6.209997], [5.720185, 2.994452, 14.493689], [5.865687, 3.118773, 22.758595], [1.229296, 1.660606, 24.35671], [1.293422, 1.608818, 32.481024], [1.293755, 1.607834, 40.475657], [4.149172, 1.246191, 25.01502], [4.197922, 1.295682, 33.072622], [4.19841, 1.292183, 41.073049], [4.245273, 1.327566, 0.168511], [1.610522, 4.508119, 24.446153], [1.611078, 4.513318, 32.481024], [1.613918, 4.513347, 40.488748], [4.521293, 4.187177, 25.119119], [4.515578, 4.200182, 33.072622], [4.518796, 4.196925, 41.074164], [4.594479, 4.116595, 0.412409], [0.429325, 0.12228, 26.744695], [0.416533, 0.087886, 34.777028], [0.418068, 0.102799, 42.777018], [2.482666, 2.954415, 26.749837], [2.487967, 2.992386, 34.777028], [2.488864, 2.970405, 42.780222], [1.297345, 1.603162, 29.071879], [1.293422, 1.608818, 37.073032], [1.304676, 1.595175, 45.096185], [4.200702, 1.285862, 28.469069], [4.197922, 1.295682, 36.481435], [4.197104, 1.287798, 44.518754], [1.619943, 4.511772, 29.04187], [1.611078, 4.513318, 37.073032], [1.613187, 4.507812, 45.059208], [4.523809, 4.191632, 28.46202], [4.515578, 4.200182, 36.481435], [4.513164, 4.197368, 44.449938], [5.416344, 5.539572, 22.755745], [5.400733, 5.71446, 30.766929], [5.392467, 5.721114, 38.777439], [5.435737, 5.668596, 46.772182], [3.318478, 2.820007, 30.767729], [3.321033, 2.816614, 38.777439], [3.326588, 2.904342, 46.784993], [-0.009584, -0.011747, 24.743338], [0.0, 0.0, 32.776823], [0.001205, -0.000889, 40.776936], [2.913471, 2.90814, 24.742036], [2.9045, 2.9045, 32.776823], [2.905525, 2.901617, 40.779494], [2.928588, 2.899824, 0.037266], [0.00686, -0.003221, 28.757515], [0.0, 0.0, 36.777234], [0.001548, -0.016043, 44.77308], [2.907413, 2.893874, 28.758457], [2.9045, 2.9045, 36.777234], [2.90965, 2.906494, 44.784541], [2.947825, 5.637961, 26.769562], [2.936344, 5.659927, 34.777028], [2.938911, 5.659225, 42.779244], [5.779588, 2.742257, 26.748915], [5.777156, 2.755427, 34.777028], [5.780323, 2.749476, 42.776895], [2.886652, 0.16626, 22.785928], [2.874077, 0.144123, 30.769537], [2.872656, 0.149073, 38.777439], [2.888806, 0.143905, 46.750425], [0.033931, 3.051947, 30.768391], [0.031844, 3.053573, 38.777439], [0.040631, 3.018368, 46.80087]]}}, "run_times": ["r²SCAN relaxation of a strained layer in the DFT code, 4 runs (20 atoms): 30 to 86 s each on 16 vCPUs (AMD EPYC).", "r²SCAN bands and permittivity of a strained layer in the DFT code, 2 runs (20 atoms): 129 to 179 s each on 16 vCPUs (Intel Xeon).", "r²SCAN, HSE06, dielectric-dependent hybrid and spin–orbit levels of a strained layer in the DFT code, 2 runs (20 atoms): 153 to 185 s each on 16 vCPUs (AMD EPYC).", "r²SCAN relaxation of the superlattice (120 atoms): 270 s on 16 vCPUs (Intel Xeon)."]}